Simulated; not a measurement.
{"formula": "BP", "crystal": "BP", "space_group": "F-43m", "property": "how much a point defect lowers the lattice thermal conductivity", "of": {"defect": "a vacancy on B's site", "site": "4a (0, 0, 0)", "charge": -3, "unpaired_electrons": 0, "masses_amu": {"B": 10.8}, "1e20_per_cm3_as_percent_of_the_atoms": 0.12}, "series": ["Defects on B's site in BP, at a charge of −3, as scatterers of heat", "A vacancy on B's site in BP, at each charge, as a scatterer of heat", "A vacancy on B's site in different crystals, at a charge of −3, as a scatterer of heat"], "method": {"programs": "VASP 6.6.1 for the forces, phono3py 4.13 for three-phonon scattering and the Boltzmann equation, FourPhonon 1.3 for four-phonon scattering, and our own scripts for the sum over the three lowest branches, isotope scattering (by Tamura's formula), relaxations, force constants and T-matrix", "steps": ["The defect was relaxed in r²SCAN from only 3 starting structures, which ended within 0.01 eV of each other, and the lowest was kept, so a lower structure may have been missed. Its charge and spin were chosen to give a closed shell, and we haven't checked that this charge is the stable one at any Fermi level.", "It was relaxed in r²SCAN in supercells of 64 and 216 sites, and from r²SCAN's structure in HSE06 and in PBEsol in 64, each at that method's own lattice constants, in a uniform background charge. Since one k-point can distort a defect in the small supercell, r²SCAN relaxed it there with 4 symmetric ones, and the force that one alone then leaves was taken out of the other two methods' relaxations. Its distances and stretching constants are given for the large supercell in r²SCAN, and for the small one in the other two.", "In each of those, force constants were calculated for the first neighbours of the vacant site, and for any far-moved or spin-bearing atoms and their neighbours, by moves of ±0.02 Å, with symmetry used for equivalent atoms. In r²SCAN's small supercell that was done for the nearest 16 atoms, out to about the second neighbours, and every method takes the outer ones' part from there. HSE06 and PBEsol take the change from the small supercell to the large one from r²SCAN. Further out, to about 9 Å, the change in the force constants comes from the defect's strain and the pure crystal's third-order constants.", "Each phonon's rate of scattering is the T-matrix's, which holds to all orders for one defect in an endless crystal (after Mingo and others, 2010). It's averaged over the defect's orientations, multiplied by the concentration, and added to the phonon's other rates. A rate that is given for a frequency is a weighted mean over the phonons within about 12% of it, each scaled to it as the fourth power (or within about 20% and as the square, for the pure crystal's). So near a sharp resonance it can be far from the rate at that very frequency. Mass and bonds interfere, so their separate parts don't add up to the whole. A resonance here is a frequency at which one scattering channel's phase shift rises through an odd multiple of π/2, where that channel scatters as strongly as it can. It may be sharp or very broad, and is counted only if the shift goes on by at least 0.1π before it falls back. The shifts are found with the crystal's spectrum smoothed over about 0.2% of its highest frequency, so a resonance that needs a sharper feature of that spectrum, such as a flat band's edge, isn't counted. In 200 tests on coarser grids of frequencies and wavevectors, 96% gave the same result within 3%. In the others the lowest resonance moved by up to 60%, or was found on only one grid.", "The pure crystal was relaxed in each method, at 0 K and with no thermal expansion. HSE06's was relaxed in r²SCAN with the hybrid's change in the forces and stress added, as found in a supercell of 64 atoms.", "Its harmonic force constants come from moving each atom by ±0.02 Å, in r²SCAN in a supercell of 216 atoms. HSE06's and PBEsol's are those, plus the method's own difference from r²SCAN in 64 atoms. Each supercell has one k-point, away from Γ, and a cutoff of 420 eV. The dipoles' long-range part has VASP's Born charges in PBEsol, and the electronic permittivity in r²SCAN from our DFT code.", "Its third- and fourth-order constants were fitted to the forces in small, randomly shaken supercells, in r²SCAN and in PBEsol. HSE06 has no fit of its own. It takes r²SCAN's, with the third order multiplied by 1.04, the ratio of the two methods' cubic forces in one shaken supercell.", "The conductivity is the lattice's alone, with three-phonon, four-phonon and natural isotope scattering, and is a mean over directions unless one is named. Relaxation times were summed over a mesh of 29,791 wavevectors, except in the three lowest branches, which our own script summed over 6,000 distinct ones that crowd towards Γ. There the three- and four-phonon rates are interpolated, with the three-phonon ones near Γ calculated on meshes two and four times as fine. For longer waves than were calculated, both are taken to fall as the square of the frequency. What the full solution of the Boltzmann equation adds to the relaxation times' result was taken from a mesh of 9,261 wavevectors, and the tunnelling between branches was added."], "known_error": "This method missed our pass mark against measurements at 300 K. For 11 impurities that give few free carriers, r²SCAN's added thermal resistivity is typically off by a factor of 1.6, either way, where the mark was 1.5. The worst three are off by 2.5 to 3, and the conductivity itself typically by 22%. Of 21 pairs of their samples that differ clearly, 15 are in the right order. A twelfth impurity gave no result. It's much worse for dopants that give free carriers. For five in Si, 3C-SiC and GaN, the measured added resistivity is typically four times r²SCAN's, and can be far more, probably because the carriers' own scattering is left out. So these values aren't those of a crystal with that many free carriers. The change in the force constants is cut off beyond the nearest atoms, in every method alike. Against r²SCAN's own forces for a frozen sound wave, on ten dopants, that put the bonds' part of the scattering off by about 10% in the middle of the acoustic band, and by a typical factor of 1.5 (2.7 at worst) at the lowest frequencies tested, either way. Against published calculations of 12 defects, r²SCAN's added resistivity is within 40% for nine. For three shallow dopants it's about two to four times smaller than theirs, which we haven't explained."}, "results": {"r²SCAN": {"mean_conductivity_at_300_K_without_free_carriers_W_per_m_K": {"pure": 452, "1e17 per cm³": 449, "1e18 per cm³": 430, "1e19 per cm³": 329, "1e20 per cm³": 155, "1e21 per cm³": 55.8}, "defects_per_cm3_that_lower_it_by": {"a tenth": 2.4e+18, "half": 3.8e+19}, "with_1e20_defects_per_cm3": {"fall_at_300_K_percent": 66, "added_thermal_resistivity_at_300_K_m_K_per_kW": 4.2, "other_conductivities_W_per_m_K": {"at 200 K": {"pure": 903, "with_defects": 253}, "at 400 K": {"pure": 297, "with_defects": 119}, "at 600 K": {"pure": 177, "with_defects": 85.9}, "with boundaries that limit free paths to 20 nm, at 300 K": {"pure": 34.1, "with_defects": 24.3}, "with boundaries that limit free paths to 100 nm, at 300 K": {"pure": 105, "with_defects": 49.6}, "with boundaries that limit free paths to 1000 nm, at 300 K": {"pure": 272, "with_defects": 87.9}}, "below_which_half_of_the_heat_is_carried_by_relaxation_times_at_300_K": {"frequency_THz": {"pure": 5.7}, "free_path_nm": {"pure": 540}}, "mean_scattering_rates_of_phonons_at_300_K_per_ns": {"1.5 THz": {"by_the_defects": 0.17, "in_the_pure_crystal": 2.3}, "2 THz": {"by_the_defects": 0.55, "in_the_pure_crystal": 4.8}, "3 THz": {"by_the_defects": 3.1, "in_the_pure_crystal": 7.2}, "4 THz": {"by_the_defects": 12, "in_the_pure_crystal": 6.8}, "6 THz": {"by_the_defects": 170, "in_the_pure_crystal": 15}, "8 THz": {"by_the_defects": 190, "in_the_pure_crystal": 36}}}, "lowest_resonance": {"frequency_THz": 6.9}, "the_neighbours_of_the_empty_site": [{"to": "4 P", "distance_Å": 1.91}], "B's_neighbours_in_the_pure_crystal": [{"to": "4 P", "distance_Å": 1.96, "stretching_constant_eV_per_Å2": 9.3}]}, "HSE06": {"mean_conductivity_at_300_K_without_free_carriers_W_per_m_K": {"pure": 513, "1e17 per cm³": 510, "1e18 per cm³": 486, "1e19 per cm³": 365, "1e20 per cm³": 172, "1e21 per cm³": 62.7}, "defects_per_cm3_that_lower_it_by": {"a tenth": 2.1e+18, "half": 3.5e+19}, "with_1e20_defects_per_cm3": {"fall_at_300_K_percent": 66, "added_thermal_resistivity_at_300_K_m_K_per_kW": 3.9, "other_conductivities_W_per_m_K": {"at 200 K": {"pure": 1010, "with_defects": 281}, "at 400 K": {"pure": 339, "with_defects": 131}, "at 600 K": {"pure": 202, "with_defects": 94.4}, "with boundaries that limit free paths to 20 nm, at 300 K": {"pure": 35.3, "with_defects": 25.1}, "with boundaries that limit free paths to 100 nm, at 300 K": {"pure": 112, "with_defects": 52.2}, "with boundaries that limit free paths to 1000 nm, at 300 K": {"pure": 305, "with_defects": 94.5}}, "below_which_half_of_the_heat_is_carried_by_relaxation_times_at_300_K": {"frequency_THz": {"pure": 5.9}, "free_path_nm": {"pure": 550}}, "mean_scattering_rates_of_phonons_at_300_K_per_ns": {"1.5 THz": {"by_the_defects": 0.15, "in_the_pure_crystal": 2.2}, "2 THz": {"by_the_defects": 0.49, "in_the_pure_crystal": 4.2}, "3 THz": {"by_the_defects": 2.7, "in_the_pure_crystal": 6.2}, "4 THz": {"by_the_defects": 10, "in_the_pure_crystal": 6.6}, "6 THz": {"by_the_defects": 140, "in_the_pure_crystal": 12}, "8 THz": {"by_the_defects": 190, "in_the_pure_crystal": 32}}}, "lowest_resonance": {"frequency_THz": 7.0}, "the_neighbours_of_the_empty_site": [{"to": "4 P", "distance_Å": 1.88}], "B's_neighbours_in_the_pure_crystal": [{"to": "4 P", "distance_Å": 1.96, "stretching_constant_eV_per_Å2": 10.1}]}, "PBEsol": {"mean_conductivity_at_300_K_without_free_carriers_W_per_m_K": {"pure": 475, "1e17 per cm³": 472, "1e18 per cm³": 446, "1e19 per cm³": 329, "1e20 per cm³": 154, "1e21 per cm³": 56.2}, "defects_per_cm3_that_lower_it_by": {"a tenth": 1.8e+18, "half": 3.2e+19}, "with_1e20_defects_per_cm3": {"fall_at_300_K_percent": 68, "added_thermal_resistivity_at_300_K_m_K_per_kW": 4.4, "other_conductivities_W_per_m_K": {"at 200 K": {"pure": 938, "with_defects": 253}, "at 400 K": {"pure": 314, "with_defects": 117}, "at 600 K": {"pure": 187, "with_defects": 84.1}, "with boundaries that limit free paths to 20 nm, at 300 K": {"pure": 33.5, "with_defects": 23.6}, "with boundaries that limit free paths to 100 nm, at 300 K": {"pure": 104, "with_defects": 47.8}, "with boundaries that limit free paths to 1000 nm, at 300 K": {"pure": 280, "with_defects": 84.6}}, "below_which_half_of_the_heat_is_carried_by_relaxation_times_at_300_K": {"frequency_THz": {"pure": 5.5}, "free_path_nm": {"pure": 600}}, "mean_scattering_rates_of_phonons_at_300_K_per_ns": {"1.5 THz": {"by_the_defects": 0.2, "in_the_pure_crystal": 2.5}, "2 THz": {"by_the_defects": 0.65, "in_the_pure_crystal": 4.5}, "3 THz": {"by_the_defects": 3.7, "in_the_pure_crystal": 5.9}, "4 THz": {"by_the_defects": 15, "in_the_pure_crystal": 6.4}, "6 THz": {"by_the_defects": 240, "in_the_pure_crystal": 13}, "8 THz": {"by_the_defects": 170, "in_the_pure_crystal": 41}}}, "lowest_resonance": {"frequency_THz": 6.4}, "the_neighbours_of_the_empty_site": [{"to": "4 P", "distance_Å": 1.86}], "B's_neighbours_in_the_pure_crystal": [{"to": "4 P", "distance_Å": 1.96, "stretching_constant_eV_per_Å2": 9.5}]}}, "agreement": "At 300 K, 1e20 of these defects per cm³ lower the mean conductivity by 66% in r²SCAN, 66% in HSE06 and 68% in PBEsol. So the methods agree closely on the added resistivity, whose largest value is 1.13 times the smallest. The lowest resonance is at 6.9 THz in r²SCAN, 7.0 THz in HSE06 and 6.4 THz in PBEsol.", "structure": {"host": {"cell_in_Å": {"r²SCAN": {"a": 4.532}, "HSE06": {"a": 4.516}, "PBEsol": {"a": 4.521}}, "sites_in_r²SCAN": [["B", "4a", 0.0, 0.0, 0.0], ["P", "4c", 0.25, 0.25, 0.25]], "starting_structure": "a measured one from the Crystallography Open Database"}, "nearby_atoms_in_r²SCAN_in_Å_from_the_empty_site_with_x_along_a_and_y_in_the_plane_of_a_and_b": [["P", 1.1, 1.1, 1.1], ["P", -1.1, -1.1, 1.1], ["P", -1.1, 1.1, -1.1], ["P", 1.1, -1.1, -1.1], ["B", -2.26, -2.26, 0.03], ["B", -0.03, -2.26, 2.26], ["B", -2.26, -0.03, 2.26], ["B", 2.26, 2.26, 0.03], ["B", -2.26, 0.03, -2.26], ["B", -0.03, 2.26, -2.26], ["B", 2.26, 0.03, 2.26], ["B", 2.26, -2.26, -0.03], ["B", 0.03, -2.26, -2.26], ["B", 2.26, -0.03, -2.26], ["B", -2.26, 2.26, -0.03], ["B", 0.03, 2.26, 2.26]]}, "notes": {"on all the methods": ["These values are for this defect alone, spread at random, with no clusters or precipitates. The higher concentrations may be far more than the crystal can dissolve.", "A charged defect comes with free carriers or with other defects that balance its charge, and their own scattering is left out, as is any heat that carriers conduct. For a shallow dopant, the free carriers can scatter more than the dopant does.", "Spin–orbit coupling is left out.", "In r²SCAN, the added resistivity at 1e20 per cm³ changes by 0.25% without the finest mesh of wavevectors, by relaxation times, and by 1.5% if the second neighbours' own force constants come from the strain alone.", "In the small supercell, one k-point leaves a force of up to 0.23 eV/Å in r²SCAN on the structure that was relaxed with several. So the defect feels its periodic images strongly there, and the other methods' differences from r²SCAN are less sure.", "The pure crystal's own force constants and scattering rates were calculated once beforehand, in 77 core-hours, which the runs below leave out.", "VASP prints its BRMIX warning once in a charged cell's first, rough run, since that starts from neutral atoms' density. That one is harmless."], "on r²SCAN": ["Left free, it lost some of the symmetry of r²SCAN's structure in the small supercell, but gained only 3 meV by that. The single k-point lacks that symmetry too and is the likely cause, so it was relaxed again with the symmetry held, and that is the structure used."]}, "run_times": ["r²SCAN relaxation in VASP, 3 runs (63 atoms): 135 to 283 s each on 32 vCPUs (AMD EPYC).", "r²SCAN relaxation in VASP, 3 runs (63 to 215 atoms): 36 to 522 s each on 16 vCPUs (AMD EPYC, Intel Xeon).", "r²SCAN force constants in VASP, 2 runs (63 to 215 atoms): 238 to 716 s each on 16 vCPUs (AMD EPYC).", "the change in the force constants, and the supercell's stability, 4 runs: 1 to 2 s each on 4 vCPUs (AMD EPYC).", "the T-matrix, and the Boltzmann equation in phono3py, 3 runs: 321 to 357 s each on 16 vCPUs (AMD EPYC, Intel Xeon).", "the scattering's phase shifts, for any resonances, 3 runs: 71 to 109 s each on 16 vCPUs (AMD EPYC, Intel Xeon).", "HSE06 relaxation in VASP (63 atoms): 224 s on 16 vCPUs (AMD EPYC).", "HSE06 force constants in VASP (63 atoms): 322 s on 16 vCPUs (Intel Xeon).", "PBEsol relaxation in VASP (63 atoms): 37 s on 16 vCPUs (AMD EPYC).", "PBEsol force constants in VASP (63 atoms): 71 s on 16 vCPUs (AMD EPYC)."]}